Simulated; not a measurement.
{"formula": "ScInF4", "space_group": "C2/c", "property": "effective masses", "method": {"name": "r²SCAN without spin–orbit coupling or phonons, as the bare bands' conductivity masses, averaged over each edge's carriers at 300 K", "program": "The DFT code and BoltzTraP2 26.3.1", "known_error": "In our tests against HSE06 with spin–orbit coupling, r²SCAN's mean masses were 8% off for the electrons of 12 semiconductors and 13% off for the holes of nine, which were mostly too light."}, "notes": ["A carrier's mass is the harmonic mean over directions.", "The distance to the next band is the least at one k-point, among the states within 0.1 eV of the edge.", "Values are capped at 50 mₑ. A heavier mass is only rough, and the interpolation's noise can make it far too light.", "Coordinates of k are in the reciprocal axes of the conventional cell.", "The remaining notes are on the crystal's structure and ground state.", "The gap of a halide in r²SCAN is typically 25 to 35% too narrow, by our tests."], "caution": "Some of these results are doubtful; see the notes after them.", "structure": {"cell": {"a": 13.426, "b": 5.235, "c": 5.733, "beta": 106.05}, "sites": [["Sc", "4c", 0.25, 0.25, 0], ["In", "4e", 0, 0.2521, 0.25], ["F", "8f", 0.1078, 0.1024, 0.9403], ["F", "8f", 0.2084, 0.4564, 0.6865]], "relaxed_in": "r²SCAN", "starting_structure": "a calculated one from the Alexandria database"}, "values": {"electron_mass_mₑ": 2.7, "electron_masses_by_direction_mₑ": {"along c": 1.6, "along b": 2.1, "normal to the bc plane": "over 50"}, "electron_density_of_states_mass_mₑ": 4.0, "effective_density_of_conduction_states_at_300_K_per_cm3": 2e+20, "conduction_bottom_at": "Γ", "distance_to_the_next_conduction_band_eV": 0.15, "hole_mass_mₑ": 1.1, "hole_masses_by_direction_mₑ": {"along c": 0.57, "along b": 1.4, "normal to the bc plane": 5.2}, "hole_density_of_states_mass_mₑ": 1.4, "effective_density_of_valence_states_at_300_K_per_cm3": 4.2e+19, "valence_top_at": "Γ", "distance_to_the_next_valence_band_eV": 1.81}, "ground_state": {"method": "r²SCAN", "program": "dft", "energy_above_hull_meV_per_atom": 16, "magnetic_order": "none"}, "notes_on_the_results": {"notes": ["Electrons, whose edge lies at Γ: 1.55 mₑ along c, 2.10 along b and 100 normal to the bc plane, with a harmonic mean of 2.65. Their density-of-states mass, with all bands and valleys, is 4.01 mₑ. At the edge's own wavevector, the next band lies 0.24 eV higher. Among the states within 0.1 eV of the edge, that vertical distance falls to about 0.15 eV.", "HSE06 puts the conduction bottom at zone-boundary point k = (1, 0, 0), so the electrons' masses may differ from these."]}, "run_times": {"this_property": ["r²SCAN single point with band energies, 5 runs (12 atoms, 48 k-points): from 6 s (bands at 88 k-points) to 11 s (bands at 320 k-points) on 16 vCPUs (AMD EPYC), summing to 50 s.", "BoltzTraP2, band interpolation and Boltzmann transport (12 atoms, 4 bands, 598 irreducible k-points): 11 s on 4 vCPUs (AMD EPYC).", "Together these used 14 vCPU-minutes."]}}